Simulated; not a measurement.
{"formula": "Cu3Ag", "space_group": "C2/m", "property": "electric field gradients and quadrupole couplings", "method": {"name": "r²SCAN", "program": "dft", "known_error": "In our tests on 74 crystals, 83 quadrupole couplings of various elements lay typically 10% from the measured ones, and within 25% four times in five, though small ones can be far off."}, "caution": "Some of these results are doubtful; see the notes after them.", "structure": {"cell": {"a": 11.142, "b": 2.686, "c": 8.816, "beta": 127.95}, "sites": [["Cu", "2a", 0, 0, 0], ["Cu", "2d", 0, 0.5, 0.5], ["Cu", "4i", 0.134, 0, 0.3897], ["Cu", "4i", 0.2572, 0, 0.7423], ["Ag", "4i", 0.3832, 0, 0.1379]], "relaxed_in": "r²SCAN", "starting_structure": "a calculated one from the Open Quantum Materials Database"}, "values": {"sites": null}, "ground_state": {"method": "r²SCAN", "program": "dft", "energy_above_hull_meV_per_atom": 100, "magnetic_order": "none"}, "notes_on_the_results": {"notes": ["The gradients are for atoms at rest. Vzz is the tensor's principal value of largest size, in 10²¹ V/m², and η its asymmetry. C_Q is the size of eQVzz/h, for ⁶³Cu, which has spin 3/2 and Q = −220 mb (Stone, IAEA, INDC(NDS)-0833, 2021). A site's number counts its element's sites in the structure's order. None is given as a value, since a gradient at Cu didn't settle.", "At Cu1, Vzz = +0.35 at 32° to its shortest bond (to Cu) and η = 0.20, so ⁶³Cu has C_Q = 1.86 MHz and its NQR line at 0.934 MHz. A coarser mesh of k-points changes it by 21%.", "At Cu2, Vzz = −0.46 towards a neighbouring Ag and η = 0.53, so ⁶³Cu has C_Q = 2.47 MHz and its NQR line at 1.29 MHz. A coarser mesh of k-points changes it by 9%.", "The gradient at Cu3 didn't settle, since its Vzz of about −0.37 changes by 0.10 on a coarser mesh of k-points.", "The gradient at Cu4 didn't settle, since its Vzz of about +0.17 changes by 0.06 on a coarser mesh of k-points.", "By Löwdin's projections, Cu1's d orbitals hold 9.82 electrons, and dxy + dx²−y² − (dxz + dyz)/2 − dz² is 0.00, with z along the axis of Vzz; Cu2's d orbitals hold 9.82 electrons, and dxy + dx²−y² − (dxz + dyz)/2 − dz² is 0.00, with z along the axis of Vzz. These counts move charge from anions to cations, so they compare only between sites with like neighbours, and to about 0.03 electron. A positive imbalance makes Vzz more positive, but uneven p orbitals, which aren't counted, often outweigh it.", "Vzz at other sites: Ag −0.77 (with η = 0.93, so of unsure sign).", "At another element's site that isn't called unsure, a coarser mesh of k-points may change the gradient by up to a quarter, or by 0.04 × 10²¹ V/m² where it is small.", "The remaining notes are on the crystal's structure and ground state.", "Another structure of this formula, one from OQMD in space group P4/nmm, lies 42 meV per atom below the crystal."]}, "run_times": {"this_property": ["r²SCAN single point with electric field gradients, 2 runs (8 atoms): 33 s (1,920 k-points) and 40 s (3,888 k-points) on 16 vCPUs.", "r²SCAN single point (8 atoms, 864 k-points): 24 s on 16 vCPUs (Intel Xeon).", "Together these used 26 vCPU-minutes."]}}